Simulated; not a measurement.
{"formula": "CaO2", "space_group": "C2/c", "property": "point defect", "of": {"defect": "Ca vacancy"}, "method": {"name": "r²SCAN supercell at one k-point, searched from several starting structures in PBEsol, corrected for its size, and set against HSE06's band edges", "program": "VASP 6.6.1, with our DFT code for the band edges and the permittivity, and pydefect 0.10.1 for the correction"}, "notes": ["Charges from +2 to −2 were calculated, in a supercell of 72 atoms whose images lie 10.4 Å apart. There, at one mean-value k-point, away from Γ, VASP relaxed twelve defect structures with PBEsol, and then, with r²SCAN, the best at each charge that the defect held. A relaxation stops, often at its first step in the second functional, once it is predicted to gain under 4 meV more in the first or 8 meV in the second, and that gain is counted. One that runs out of steps may have up to 50 meV left. The size correction (after Kumagai and Oba) uses a static permittivity of 8.0 to 10.2 by axis.", "Each charge's spin was chosen at a k-point that splits degenerate levels, and in PBEsol unless another came close there, so a higher one may be the true one.", "The remaining notes are on the crystal's structure and ground state.", "The gap in r²SCAN is typically 20 to 30% too narrow, by our tests."], "caution": "Some of these results are doubtful; see the notes after them.", "values": {"stable_charges": null, "transition_levels": null, "formation_energy_with_fermi_level_at_valence_band_top_eV": null, "formation_energy_with_fermi_level_in_mid_gap_eV": null}, "structure": {"cell": {"a": 7.085, "b": 3.557, "c": 6.691, "beta": 118.87}, "sites": [["Ca", "4e", 0, 0.1578, 0.25], ["O", "8f", 0.1662, 0.3433, 0.0197]], "relaxed_in": "r²SCAN", "starting_structure": "a calculated one from the Open Quantum Materials Database"}, "ground_state": {"method": "r²SCAN", "program": "our DFT code", "energy_above_hull_meV_per_atom": 0, "magnetic_order": "none"}, "notes_on_the_results": {"notes": ["The band edges are HSE06's, by our DFT code, 5.3 eV apart. Aligned by the mean electrostatic potential, HSE06's valence-band top lies 0.83 eV below r²SCAN's, and its conduction-band bottom 0.81 eV above r²SCAN's, whose gap is 3.67 eV with the supercell's settings. Unless it is said below, a deep level stays put while those edges move, so its depth changes by that edge's shift.", "The defect's levels aren't settled, since at a charge of +1 a run didn't finish or didn't settle.", "The study goes on without counting those runs of the defect, so none of the numbers below is settled. That leaves no calculated state at a charge of +1, though one there may be stable. It may lie far lower, so any formation energy below may be far too high, and any charge beyond those that were calculated is a guess. As the Fermi level rises through the gap, the defect's charge goes from 0 to −1, then −2. (0/−1) lies 1.38 eV above the valence-band top and 3.92 eV below the conduction-band bottom. (−1/−2) lies 1.73 eV above the valence-band top and 3.57 eV below the conduction-band bottom.", "At a charge of 0, with two unpaired electrons and 82% of the atoms' spin on four O, its 8 nearest O (at first 2.39 to 2.44 Å away) move about 0.1 Å outwards. At a charge of −1, with one unpaired electron and 68% of the atoms' spin on four O, its 8 nearest O (at first 2.39 to 2.44 Å away) move about 0.15 Å outwards. At a charge of −2, its 8 nearest O (at first 2.39 to 2.44 Å away) move about 0.15 Å outwards.", "Formation energy, not settled: 0.09 eV with the Fermi level in mid-gap (2.28 eV at the valence-band top and −5.21 eV at the conduction-band bottom), with a chemical potential, counted from the element at 0 K, of −6.39 eV for Ca, in equilibrium with solid CaO from the Materials Project. By these energies the crystal can't form from O₂ at 1000 K and 1 bar (−1.10 eV for O), so the growth that needs the least of that gas is taken, whether or not it is the best. Where the energy is below zero, the defect would form until it had moved the Fermi level.", "At a charge of −1 the defect can capture an electron from the conduction-band bottom, which frees 3.57 eV. Its luminescence isn't settled, since its levels aren't, so these numbers are only for information. The atoms then move, by 1.1 amu^½ Å in mass-weighted distance, and give 0.65 eV to phonons, so the emission peaks at 2.92 eV. Of that relaxation, 0.34 eV is the correction for the cell's size, mostly for the ions' polarisation beyond it. The motion and its forces are only those within the cell. By the forces that set off that motion, the phonons' mean energy is 75 meV, and so the Huang–Rhys factor is 8.7. That makes the band 0.52 eV wide at half its height in the cold, and 0.55 eV at 300 K. The two states' parabolas cross 3.3 eV up, which is the classical barrier to capture without light. Any error in HSE06's gap passes into these energies."], "on_the_method": {"known_error": "This sort of defect wasn't checked systematically, but donors' levels deeper than 0.1 eV were 0.4 eV from measured ones on average, and anion vacancies' 0.6 eV; formation energies were 0.5 eV off for Schottky and Frenkel pairs, nearly all in halides, and a like calculation of neutral oxygen vacancies was 0.8 eV off."}}, "run_times": {"this_property": ["Our DFT code, r²SCAN single point (6 atoms, 144 k-points): 5 s on 4 vCPUs (AMD EPYC).", "Our DFT code, HSE06 single point with band energies (6 atoms, 81 k-points, bands at 5 k-points): 21 s on 16 vCPUs (AMD EPYC).", "Our DFT code, r²SCAN single point with band energies (6 atoms, 256 k-points, bands at 4 k-points): 7 s on 4 vCPUs (AMD EPYC).", "Our DFT code, r²SCAN DFPT Γ-point phonons, permittivity and Born charges with their ground state (6 atoms, 144 k-points, further k-points of its own for the field's response): 11 s on 16 vCPUs (AMD EPYC).", "pydefect, finite-size charge corrections, 14 runs: 2 to 3 s each on 4 vCPUs (AMD EPYC), summing to 31 s.", "Its runs, timed or not, include those on the perfect crystal, and any on an element, but not those behind its hull of competing phases."]}}